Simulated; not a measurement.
{"formula": "AgCuAl2O4", "space_group": "P-6m2", "property": "spin–orbit splittings at the band edges", "method": {"name": "r²SCAN with spin–orbit coupling", "program": "dft", "known_error": "In our tests on 11 semiconductors with no atom heavier than tellurium, r²SCAN's split-off energies were typically 5% under the measured ones (in Carrier and Wei, arXiv:cond-mat/0403409), while its gaps are usually too narrow, and its spin splittings have had only one test against measurement (Sakano et al., arXiv:1205.3005)."}, "notes": ["The bands, and so the gap, were made self-consistent with spin–orbit coupling, with no atom moved.", "The remaining notes are on the crystal's structure and ground state.", "r²SCAN binds monovalent Cu in oxides too weakly against divalent Cu and the metal, by about 0.1 eV for each Cu atom in our test against measurement. So it makes Cu₂O unstable against CuO and Cu, though the real one is stable.", "r²SCAN puts Cu's and Ag's filled d levels too high, so such a compound's gap is typically 0.8 to 1.5 eV too narrow, and can close."], "structure": {"cell": {"a": 2.864, "c": 11.775}, "sites": [["Ag", "1a", 0, 0, 0], ["Cu", "1d", "1/3", "2/3", 0.5], ["Al", "2i", "2/3", "1/3", 0.2606], ["O", "2g", 0, 0, 0.1794], ["O", "2h", "1/3", "2/3", 0.3421]], "relaxed_in": "r²SCAN", "starting_structure": "a calculated one from the Open Quantum Materials Database"}, "values": {"r²SCAN_gap_without_the_coupling_eV": 1.26, "r²SCAN_gap_with_the_coupling_eV": 1.26, "valence_top_at": "H", "conduction_bottom_at": "Γ", "valence_spin_splitting_meV": 1, "conduction_spin_splitting_meV": 0, "conduction_spin_splitting_coefficient_α_eV_Å": "under 0.05"}, "ground_state": {"method": "r²SCAN", "program": "dft", "energy_above_hull_meV_per_atom": 26, "magnetic_order": "none"}, "notes_on_the_results": {"notes": ["Without the coupling, neither edge is a threefold level that lies clear of the other bands, so no split-off energy is given.", "Spins at the valence edge: the band's two branches lie within 1 meV of each other. The edge is a valley away from the k-points at which time reversal makes them meet, so it has no Rashba coefficient.", "Spins at the conduction edge: the band's two branches lie within 1 meV of each other. Near Γ they have no splitting that is linear in k, or one with a coefficient under 0.05 eV Å."]}, "run_times": {"this_property": ["r²SCAN+SOC single point with band energies (8 atoms, 128 k-points, with a search for the band edges): 58 s on 16 vCPUs (Intel Xeon)."]}}